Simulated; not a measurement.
{"formula": "V3S4", "space_group": "C2/m", "property": "shifts of the vibrations at Γ with pressure", "method": {"name": "harmonic modes at Γ, from force constants by displacements in r²SCAN, in cells with 2% less and more volume, with the shape and atoms relaxed, in the same magnetic order", "program": "The DFT code, with our own scripts for the modes and their slopes", "known_error": "In our only test on a metal, Sb, the slope was nearly twice the measured one, while in 14 insulators without moments, half of 62 measured slopes, all under 10 cm⁻¹ per GPa, were met within 0.4."}, "notes": ["A Grüneisen parameter is −d ln ν/d ln V, and a slope is that times the frequency over the bulk modulus, both at zero pressure and 0 K.", "In our tests, two codes' Grüneisen parameters differed by up to 0.15 for lines above 170 cm⁻¹, and mostly by up to 0.4 for those from 90 to 150, and none under 90 was compared. For a line near 90 cm⁻¹ that pressure softens fast, they were −5.9 and −4.4.", "The magnetic order lowers the symmetry, and so splits some lines. Their means are given.", "The cell's angles change too, so the axes' changes needn't add up to the volume's.", "The k-points can move a metal's low modes far: in our tests a denser mesh raised one by half in one metal, and made a large imaginary one real in another.", "The remaining notes are on the crystal's structure and ground state.", "r²SCAN can give a metal moments that are too large, or that the real one lacks, and can choose the wrong order.", "r²SCAN's large moments on V made several metals' volumes over 5% too large in our tests."], "caution": "Some of these results are doubtful; see the notes after them.", "values": {"highest_mode_slope_cm-1_per_GPa": 5.7, "highest_mode_gruneisen_parameter": 1.21, "least_gruneisen_parameter_of_modes_from_50_cm-1": 0.71, "modes": [{"frequency_cm-1": 164, "symmetry": "Bg", "allowed_in": "Raman", "gruneisen_parameter": 0.9, "slope_cm-1_per_GPa": 1.8, "kinetic_energy_and_motion": "V 62%, S 38%"}, {"frequency_cm-1": 182, "symmetry": "Au", "allowed_in": "infrared", "gruneisen_parameter": 1.17, "slope_cm-1_per_GPa": 2.6, "kinetic_energy_and_motion": "V 79%, S 21%"}, {"frequency_cm-1": 190, "symmetry": "Bu", "allowed_in": "infrared", "gruneisen_parameter": 2.74, "slope_cm-1_per_GPa": 6.3, "kinetic_energy_and_motion": "V 69%, S 31%"}, {"frequency_cm-1": 194, "symmetry": "Ag", "allowed_in": "Raman", "gruneisen_parameter": 0.71, "slope_cm-1_per_GPa": 1.7, "kinetic_energy_and_motion": "V 52%, S 48%"}, {"frequency_cm-1": 207, "symmetry": "Bu", "allowed_in": "infrared", "gruneisen_parameter": 1.51, "slope_cm-1_per_GPa": 3.8, "kinetic_energy_and_motion": "V 89%"}, {"frequency_cm-1": 209, "symmetry": "Ag", "allowed_in": "Raman", "gruneisen_parameter": 1.55, "slope_cm-1_per_GPa": 3.9, "kinetic_energy_and_motion": "V 76%, S 24%"}, {"frequency_cm-1": 269, "symmetry": "Bu", "allowed_in": "infrared", "gruneisen_parameter": 1.68, "slope_cm-1_per_GPa": 5.4, "kinetic_energy_and_motion": "S 60%, V 40%; stretches V–S"}, {"frequency_cm-1": 273, "symmetry": "Ag", "allowed_in": "Raman", "gruneisen_parameter": 0.93, "slope_cm-1_per_GPa": 3.0, "kinetic_energy_and_motion": "S 73%, V 27%"}, {"frequency_cm-1": 276, "symmetry": "Bg", "allowed_in": "Raman", "gruneisen_parameter": 1.34, "slope_cm-1_per_GPa": 4.5, "kinetic_energy_and_motion": "S 100%"}, {"frequency_cm-1": 285, "symmetry": "Au", "allowed_in": "infrared", "gruneisen_parameter": 1.59, "slope_cm-1_per_GPa": 5.5, "kinetic_energy_and_motion": "S 78%, V 22%; stretches V–S"}, {"frequency_cm-1": 316, "symmetry": "Ag", "allowed_in": "Raman", "gruneisen_parameter": 1.11, "slope_cm-1_per_GPa": 4.2, "kinetic_energy_and_motion": "S 89%"}, {"frequency_cm-1": 325, "symmetry": "Bg", "allowed_in": "Raman", "gruneisen_parameter": 1.05, "slope_cm-1_per_GPa": 4.1, "kinetic_energy_and_motion": "S 62%, V 38%; stretches V–S"}, {"frequency_cm-1": 328, "symmetry": "Bu", "allowed_in": "infrared", "gruneisen_parameter": 1.1, "slope_cm-1_per_GPa": 4.3, "kinetic_energy_and_motion": "S 87%"}, {"frequency_cm-1": 340, "symmetry": "Bu", "allowed_in": "infrared", "gruneisen_parameter": 1.26, "slope_cm-1_per_GPa": 5.2, "kinetic_energy_and_motion": "S 54%, V 46%; stretches V–S"}, {"frequency_cm-1": 340, "symmetry": "Au", "allowed_in": "infrared", "gruneisen_parameter": 1.02, "slope_cm-1_per_GPa": 4.2, "kinetic_energy_and_motion": "S 55%, V 45%; stretches V–S"}, {"frequency_cm-1": 341, "symmetry": "Ag", "allowed_in": "Raman", "gruneisen_parameter": 1.36, "slope_cm-1_per_GPa": 5.6, "kinetic_energy_and_motion": "S 83%, V 17%; stretches V–S"}, {"frequency_cm-1": 368, "symmetry": "Ag", "allowed_in": "Raman", "gruneisen_parameter": 1.15, "slope_cm-1_per_GPa": 5.1, "kinetic_energy_and_motion": "S 81%, V 19%; stretches V–S"}, {"frequency_cm-1": 386, "symmetry": "Bu", "allowed_in": "infrared", "gruneisen_parameter": 1.21, "slope_cm-1_per_GPa": 5.7, "kinetic_energy_and_motion": "S 66%, V 34%; stretches V–S"}], "bulk_modulus_GPa": 83, "percent_change_of_axes_for_1_percent_of_volume": {"a": 0.32, "b": 0.39, "c": 0.34}}, "structure": {"cell": {"a": 12.696, "b": 3.401, "c": 6.013, "beta": 116.42}, "sites": [["V", "2a", 0, 0, 0], ["V", "4i", 0.2596, 0, 0.2921], ["S", "4i", 0.1165, 0, 0.4458], ["S", "4i", 0.3645, 0, 0.0233]], "relaxed_in": "r²SCAN", "starting_structure": "a measured one from the Crystallography Open Database"}, "ground_state": {"method": "r²SCAN", "program": "dft", "energy_above_hull_meV_per_atom": 0, "magnetic_order": "antiferromagnetic"}, "notes_on_the_results": {"notes": ["If it's really a metal, free electrons largely hide the infrared lines.", "A separate calculation of its harmonic spectrum, by frozen waves, found no imaginary mode at its own wavevectors.", "The remaining notes are on the crystal's structure and ground state.", "Its volume ends 6% larger than in the measured structure from which it began, which is beyond the usual error.", "In its magnetic order, a distortion strains the crystal by up to 1.0% and shifts atoms by up to 0.02 Å, which is averaged out in the structure that is given.", "The ground state's bands, in r²SCAN, touch or overlap only slightly, and that functional can close a real gap."]}, "run_times": {"this_property": ["r²SCAN relaxation in a fixed cell, 9 runs (14 atoms, 432 k-points, spin-polarised): from 31 s (2 steps) to 66 s (4 steps) on 16 vCPUs (AMD EPYC), summing to 7.6 min.", "r²SCAN finite-difference Γ-point phonons with their ground state, 3 runs (14 atoms, 432 k-points, spin-polarised): 39 to 47 min each on 16 vCPUs (AMD EPYC), summing to 2.1 h.", "Together these used 36 vCPU-hours."]}}